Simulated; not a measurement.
{"formula": "Ba2Mg2Pd", "space_group": "C2/c", "property": "electric field gradients and quadrupole couplings", "method": {"name": "r²SCAN", "program": "our DFT code", "known_error": "In our tests on 74 crystals, 83 quadrupole couplings of various elements lay typically 10% from the measured ones, and within 25% four times in five, though small ones can be far off."}, "notes": ["The gradients are for atoms at rest. Vzz is the tensor's principal value of largest size. A coupling is the size of eQVzz/h, for the isotope's tabulated quadrupole moment Q (Stone, IAEA, INDC(NDS)-0833, 2021).", "The gradient at Pd is what is left of large parts that cancel. In our repeats of gradients over 0.3 × 10²¹ V/m² that passed our other checks, our DFT code's and VASP's sizes differed by over a quarter at 3 of 36 sites of Pd and 12 of 55 of Pt."], "caution": "Some of these results are doubtful; see the notes after them.", "values": {"sites": {"Ba": {"Vzz_1e21_V_per_m2": -5.28, "asymmetry": 0.99, "isotope": "137Ba", "quadrupole_coupling_size_MHz": 30.1, "highest_NQR_line_MHz": 17.4}, "Mg": {"Vzz_1e21_V_per_m2": 1.09, "asymmetry": 0.67, "Vzz_axis": "at 85° to its shortest bond (to Pd)", "isotope": "25Mg", "quadrupole_coupling_size_MHz": 5.26, "highest_NQR_line_MHz": 1.47}, "Pd": {"Vzz_1e21_V_per_m2": -6.24, "asymmetry": 0.4, "isotope": "105Pd", "quadrupole_coupling_size_MHz": 99.6, "highest_NQR_line_MHz": 29.0}}}, "structure": {"cell": {"a": 13.168, "b": 7.132, "c": 7.508, "beta": 109.4}, "sites": [["Ba", "8f", 0.154, 0.0832, 0.1245], ["Mg", "8f", 0.0888, 0.4031, 0.465], ["Pd", "4e", 0, 0.6986, 0.25]], "relaxed_in": "r²SCAN", "starting_structure": "a calculated one from the Alexandria database"}, "ground_state": {"method": "r²SCAN", "program": "our DFT code", "energy_above_hull_meV_per_atom": 87, "magnetic_order": "none"}, "notes_on_the_results": {"notes": ["At Ba and Pd, a coarser mesh of k-points may change the gradient by up to a quarter, or by 0.04 × 10²¹ V/m² where it is small.", "Where the asymmetry is near 1, Vzz's sign and axis say little."]}, "run_times": {"this_property": ["Our DFT code, r²SCAN single point with electric field gradients, 2 runs (10 atoms): 26 s (576 k-points) and 33 s (1,404 k-points) on 16 vCPUs (AMD EPYC)."]}}